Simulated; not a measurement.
{"formula": "Hf2Rh3In", "space_group": "P-3m1", "property": "relaxed structure and formation energy", "method": {"name": "r²SCAN", "program": "dft", "known_error": "On alloys and other crystals with few anions or none in our tests, it missed measured formation enthalpies by 0.05 eV per atom and volumes by 1.5% on average. Its competing phases and elements may have used any of our builds. Put on one zero, their energies agreed within 0.13 meV per atom in nine of ten, but about one magnetic run in fifty ended in another state."}, "notes": ["A learned potential took the relaxation's first steps, and DFT finished it. No distortion of lower symmetry was looked for, except any that an order of spins or orbitals brings, so the crystal may be unstable against one.", "The values with spin–orbit coupling rest on a further run, with no atom moved. All the others leave it out.", "The hull is built from a list of measured and predicted phases of these elements, in the same method. Most of those were relaxed by a learned potential and then loosely by DFT, which in a few left the potential's cell as it was.", "In our tests the cohesive energies of 22 transition metals missed by 0.4 eV per atom on average, and a compound carries its elements' errors in proportion.", "The states at the Fermi level are averaged over about 0.1 eV.", "A label such as Hf1 counts that element's sites, in the structure's order.", "The formation energy is relative to hcp Hf, fcc Rh and tetragonal In.", "Our list of phases has no other structure of this formula, so none was compared."], "values": {"formation_energy_eV_per_atom": -0.865, "energy_above_hull_meV_per_atom": 31, "cohesive_energy_eV_per_atom": 6.11, "band_gap_eV": 0.0, "states_at_fermi_level_per_eV_per_atom": 0.75, "unenhanced_sommerfeld_coefficient_mJ_per_K2_per_mol_of_atoms": 1.78, "density_g_per_cm3": 12.75, "volume_Å3_per_atom": 16.95, "magnetic_order": "none", "formation_energy_with_spin_orbit_eV_per_atom": -0.87, "band_gap_with_spin_orbit_eV": 0.0, "states_at_fermi_level_with_spin_orbit_per_eV_per_atom": 0.75, "dimensions_of_bonding": 3, "is_polar": false, "nearest_neighbours_Å": {"Hf–Rh": 2.72, "Rh–In": 2.77}, "neighbours": {"Hf1": "8 Rh (2 at 2.72 and 6 at 2.77 Å) and 6 Hf at 3.29 Å", "Hf2": "8 Rh (6 at 2.79 and 2 at 2.90 Å) and 6 In at 3.24 Å", "Hf3": "8 Rh at 2.74 to 2.87 Å, 3 In at 3.18 Å and 3 Hf at 3.29 Å", "Rh1": "5 Hf (1 at 2.72, 3 at 2.74 and 1 at 2.90 Å), 3 In at 2.83 Å and 6 Rh (3 at 3.24 and 3 at 3.32 Å)", "Rh2": "4 Hf (1 at 2.76 and 3 at 2.79 Å), 4 In (1 at 2.77 and 3 at 2.82 Å) and 3 Rh at 3.19 Å", "Rh3": "7 Hf (3 at 2.77, 1 at 2.81 and 3 at 2.87 Å), 1 In at 2.90 Å and 6 Rh (3 at 3.13 and 3 at 3.24 Å)", "In": "8 Rh at 2.77 to 2.90 Å and 6 Hf (3 at 3.18 and 3 at 3.24 Å)"}, "lowest_mixture_of_other_formulas": [{"formula": "Rh2HfIn", "space_group": "I4/mmm", "share_of_atoms": 0.667, "formation_energy_eV_per_atom": -0.871, "structure_is_from": "OQMD"}, {"formula": "HfRh", "space_group": "Cmcm", "share_of_atoms": 0.333, "formation_energy_eV_per_atom": -0.946, "structure_is_by_analogy": true}], "energy_above_that_mixture_meV_per_atom": 31}, "structure": {"cell": {"a": 4.571, "c": 11.239}, "sites": [["Hf", "1a", 0, 0, 0], ["Hf", "1b", 0, 0, 0.5], ["Hf", "2d", "1/3", "2/3", 0.175], ["Rh", "2c", 0, 0, 0.242], ["Rh", "2d", "1/3", "2/3", 0.4205], ["Rh", "2d", "1/3", "2/3", 0.9249], ["In", "2d", "1/3", "2/3", 0.6668]], "relaxed_in": "r²SCAN", "before_relaxation": {"source": "a calculated one from the Alexandria database", "space_group": "P-3m1", "cell": {"a": 4.6, "c": 11.309}, "sites": [["Hf", "1a", 0, 0, 0], ["Hf", "1b", 0, 0, 0.5], ["Hf", "2d", "1/3", "2/3", 0.1748], ["Rh", "2c", 0, 0, 0.2413], ["Rh", "2d", "1/3", "2/3", 0.4203], ["Rh", "2d", "1/3", "2/3", 0.9256], ["In", "2d", "1/3", "2/3", 0.6673]]}}, "notes_on_the_results": {"notes": ["No lower state came from starting with parallel or opposed spins."]}, "run_times": {"relaxation_and_ground_state": ["The learned potential PET-MAD, first guess at the structure, which DFT may not use (12 atoms): 16 s on 4 vCPUs (Intel Xeon).", "r²SCAN single point, 21 runs (12 atoms): from 20 s (243 k-points, light settings) to 1.9 min (243 k-points, spin-polarised, light settings) on 4 vCPUs (Intel Xeon), summing to 23 min.", "r²SCAN relaxation (12 atoms, 243 k-points, 5 steps): 21 s on 16 vCPUs (Intel Xeon).", "r²SCAN single point with band energies (12 atoms, 243 k-points, bands at 139 k-points): 10 s on 16 vCPUs (AMD EPYC).", "r²SCAN single point with density of states (12 atoms, 144 k-points, 1,152-point k-mesh for the density of states): 12 s on 16 vCPUs (Intel Xeon).", "r²SCAN+SOC single point with density of states (12 atoms, 144 k-points, 1,152-point k-mesh for the density of states): 30 s on 16 vCPUs (AMD EPYC).", "Together these used 1.9 vCPU-hours."]}}